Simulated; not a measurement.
{"formula": "Ir2Zn6Ga", "space_group": "C2/m", "property": "plasma frequency and Fermi velocity", "method": {"name": "r²SCAN", "program": "The DFT code and BoltzTraP2 26.3.1", "known_error": "In our tests on 28 metals, its plasma frequencies missed the measured ones by 13% in the median and were mostly too high, most of all in the magnets Fe and FeSn, at 1.7 and 2.6 times the measured."}, "notes": ["BoltzTraP2 interpolated the bands from 10432 irreducible k-points. The sums over the Fermi surface are at 300 K, without spin–orbit coupling. The plasma frequency is Drude's, unscreened. All electrons are taken to have one mean free path λ, which isn't calculated. Correlations that make electrons heavier are left out."], "structure": {"cell": {"a": 11.973, "b": 3.792, "c": 5.858, "beta": 110.37}, "sites": [["Ir", "4i", 0.4466, 0, 0.6957], ["Zn", "4i", 0.1046, 0, 0.6524], ["Zn", "4i", 0.2268, 0, 0.3444], ["Zn", "4i", 0.326, 0, 0.9989], ["Ga", "2a", 0, 0, 0]], "relaxed_in": "r²SCAN", "starting_structure": "a calculated one from the Alexandria database"}, "values": {"plasma_frequency_eV": 5.54, "rms_fermi_velocity_1e5_m_per_s": 7.32, "resistivity_times_mean_free_path_1e-16_ohm_m2": 12.2, "lowest_plasma_frequency_eV": 4.69, "highest_plasma_frequency_eV": 6.83, "resistivity_times_mean_free_path_along_best_axis_1e-16_ohm_m2": 8.83, "resistivity_times_mean_free_path_along_worst_axis_1e-16_ohm_m2": 15.3}, "ground_state": {"method": "r²SCAN", "program": "dft", "energy_above_hull_meV_per_atom": 87, "magnetic_order": "none"}, "notes_on_the_results": {"notes": ["The plasma frequency is 6.83 eV along b, 4.83 at 11° from the normal to the ab plane and 4.69 at 11° from a, with a root mean square of 5.54. On their own k-mesh, these sums have 0.30 states per eV and atom at the Fermi level.", "The resistivity times λ is 8.83 × 10⁻¹⁶ Ω m² along b, 15.0 normal to the ab plane and 15.3 along a, with a harmonic mean of 12.2."]}, "run_times": {"this_property": ["r²SCAN single point with band energies, 14 runs (9 atoms, 432 k-points): from 8 s (bands at 164 k-points) to 55 s (bands at 2,086 k-points) on 16 vCPUs, summing to 6.0 min.", "BoltzTraP2, band interpolation and Boltzmann transport, 3 runs (9 atoms): from 7 s (4 bands, 164 irreducible k-points) to 14 s (5 bands, 1,214 irreducible k-points) on 4 vCPUs (AMD EPYC), summing to 30 s.", "BoltzTraP2, band interpolation and Boltzmann transport, 2 runs (9 atoms, 5 bands): 29 s (3,416 irreducible k-points) and 5.2 min (10,432 irreducible k-points) on 32 vCPUs.", "Together these used 4.7 vCPU-hours."]}}